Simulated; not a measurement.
{"formula": "YCoGe", "space_group": "P4/nmm", "property": "orbital make-up of the electronic states", "method": {"name": "r²SCAN, with Löwdin's projections of the states", "program": "our DFT code", "known_error": "In our tests on 61 crystals, our DFT code and VASP agreed within 0.05 eV on a centre and 1 point on a share nine times in ten, but another choice of orbitals often changes a share by 10 to 60% of itself, and typically moves a centre by 0.1 eV, or by 0.3 for an early metal's d and 0.7 for a metal's p."}, "notes": ["Our DFT code projects the states on free atoms' orbitals, made orthogonal by Löwdin's method, and our own script averages over energy, so counts and shares are approximate.", "A shell's centre is the mean energy of the middle 80% of its filled states, over all its element's atoms, and its marks are the means around their 10% and 90% points. Its count includes its share of the bonds, so a formally empty shell has one too.", "Energies are from the Fermi level, and states are counted down to −12 eV, or −17 for Y 4d, Ge 4s and Ge 4p. A shell may have gaps between its marks, so its centre is a mean and needn't be a level. Weight in a distant band can pull a mark far out, and the centre too.", "Densities of states are of both spins, and are converged to about 5%, except beside narrow peaks and in dips. Those at the Fermi level are averaged over about 0.1 eV, so beside a steep edge they take in its tail.", "The rest of the states lies in shells that aren't named, such as most elements' outer s, or in no orbital, as between the atoms. Most metals' empty p shells aren't projected on, so their neighbours' counts and shares take in part of that weight.", "The d shell of Y is wide enough to take in part of the neighbours' states, so its weight in the filled states and at the Fermi level can be too high.", "The remaining notes are on the crystal's structure and ground state.", "r²SCAN puts the magnetic metals Cr, Fe and Co too low in energy beside many of their compounds, so one that has been made can seem unstable, most of all where that element is among its competing phases.", "r²SCAN can give a metal moments that are too large, or that the real one lacks, and can choose the wrong order."], "caution": "The crystal's structure or ground state is in some doubt; see the notes after the results.", "structure": {"origin_choice": 2, "cell": {"a": 4.19, "c": 6.354}, "sites": [["Y", "2c", 0.25, 0.25, 0.3051], ["Co", "2a", 0.75, 0.25, 0], ["Ge", "2c", 0.25, 0.25, 0.7968]], "relaxed_in": "r²SCAN", "starting_structure": "a calculated one from the Open Quantum Materials Database"}, "values": {"filled_shells": {"Y 4d": {"electrons_per_atom": 2.2, "centre_eV": -2.28, "lower_mark_eV": -7.1, "upper_mark_eV": -0.4}, "Co 3d": {"electrons_per_atom": 7.8, "centre_eV": -2.07, "lower_mark_eV": -3.7, "upper_mark_eV": -0.7}, "Ge 4s": {"electrons_per_atom": 1.4, "centre_eV": -9.13, "lower_mark_eV": -10.0, "upper_mark_eV": -6.3}, "Ge 4p": {"electrons_per_atom": 3.3, "centre_eV": -3.0, "lower_mark_eV": -4.8, "upper_mark_eV": -0.9}}, "states_at_the_fermi_level_per_eV_per_atom": 0.32, "mean_states_per_eV_per_atom_in_ranges_from_the_fermi_level": {"−1.5 to 0 eV": 0.99, "−0.3 to 0 eV": 0.46, "0 to 0.3 eV": 0.38, "0 to 1.5 eV": 0.53}, "shares_at_the_fermi_level_percent": {"Co 3d": 38, "Y 4d": 35, "Ge 4p": 19, "the rest": 8}, "states_at_the_fermi_level_per_eV_per_atom_of_its_element": {"Y 4d": 0.34, "Co 3d": 0.37, "Ge 4s": 0.004, "Ge 4p": 0.18}}, "ground_state": {"method": "r²SCAN", "program": "our DFT code", "energy_above_hull_meV_per_atom": 7, "magnetic_order": "antiferromagnetic"}, "notes_on_the_results": {"notes": ["Within 1.5 eV of the Fermi level the density of states, per eV and atom and averaged over about 0.1 eV, is highest (1.45) at −1.05 eV. It stays above half of that from −2.18 to −0.28 eV, which reaches beyond those 1.5 eV. Within 1.5 eV of the Fermi level it is lowest (0.32) at the Fermi level.", "The remaining notes are on the crystal's structure and ground state.", "In its magnetic order, a distortion strains the crystal by up to 0.2% and shifts atoms by up to 0.04 Å, which is averaged out in the structure that is given."]}, "run_times": {"this_property": ["Our DFT code, r²SCAN single point with density of states (24 atoms, 96 k-points, 704-point k-mesh for the density of states, spin-polarised): 1.7 min on 16 vCPUs (AMD EPYC)."]}}